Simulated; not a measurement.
{"formula": "La3Ni4Sn4", "space_group": "Immm", "property": "relaxed structure and formation energy", "method": {"name": "r²SCAN", "program": "dft", "known_error": "On alloys and other crystals with few anions or none in our tests, it missed measured formation enthalpies by 0.05 eV per atom and volumes by 1.5% on average. Its competing phases and elements may have used any of our builds. Put on one zero, their energies agreed within 0.13 meV per atom in nine of ten, but about one magnetic run in fifty ended in another state."}, "notes": ["A learned potential took the relaxation's first steps, and DFT finished it. No distortion of lower symmetry was looked for, except any that an order of spins or orbitals brings, so the crystal may be unstable against one.", "The values with spin–orbit coupling rest on a further run, with no atom moved. All the others leave it out.", "The hull is built from a list of measured and predicted phases of these elements, in the same method. Most of those were relaxed by a learned potential and then loosely by DFT, which in a few left the potential's cell as it was.", "In our tests the cohesive energies of 22 transition metals missed by 0.4 eV per atom on average, and a compound carries its elements' errors in proportion.", "The states at the Fermi level are averaged over about 0.1 eV.", "A label such as La1 counts that element's sites, in the structure's order.", "The formation energy is relative to double hcp La, ferromagnetic fcc Ni and grey Sn.", "Our list of phases has no other structure of this formula, so none was compared.", "r²SCAN puts grey tin, the reference for Sn, about 0.1 eV per atom too far below white tin, the metal (against the real difference in Mehl et al., arXiv:2010.07168). So a metal's formation energy can be about 0.1 eV too high for each Sn atom, as our fit to measured intermetallics also finds, with a wide scatter. That changes its energy above the hull only where elemental Sn is a competing phase."], "values": {"formation_energy_eV_per_atom": -0.585, "energy_above_hull_meV_per_atom": 34, "cohesive_energy_eV_per_atom": 4.53, "band_gap_eV": 0.0, "states_at_fermi_level_per_eV_per_atom": 0.74, "unenhanced_sommerfeld_coefficient_mJ_per_K2_per_mol_of_atoms": 1.75, "density_g_per_cm3": 7.47, "volume_Å3_per_atom": 22.76, "magnetic_order": "none", "formation_energy_with_spin_orbit_eV_per_atom": -0.587, "band_gap_with_spin_orbit_eV": 0.0, "states_at_fermi_level_with_spin_orbit_per_eV_per_atom": 0.76, "dimensions_of_bonding": 3, "is_polar": false, "nearest_neighbours_Å": {"Ni–Sn": 2.5, "La–Ni": 3.28}, "neighbours": {"La1": "4 Ni at 3.36 Å and 8 Sn at 3.45 Å", "La2": "8 Ni (2 at 3.28, 2 at 3.30 and 4 at 3.43 Å) and 6 Sn (2 at 3.32 and 4 at 3.35 Å) [1 more Sn at 3.69 Å]", "Ni1": "4 Sn (2 at 2.53 and 2 at 2.58 Å), 4 Ni at 3.14 Å and 4 La (2 at 3.28 and 2 at 3.30 Å)", "Ni2": "3 Sn (2 at 2.50 and 1 at 2.54 Å) and 6 La (2 at 3.36 and 4 at 3.43 Å)", "Sn1": "2 Ni at 2.50 Å (128° apart), 1 Sn at 2.87 Å and 6 La (2 at 3.32 and 4 at 3.45 Å)", "Sn2": "5 Ni (2 at 2.53, 1 at 2.54 and 2 at 2.58 Å) and 4 La at 3.35 Å [1 more La at 3.69 Å]"}, "lowest_mixture_of_other_formulas": [{"formula": "La4Ni2Sn5", "space_group": "C2/m", "share_of_atoms": 0.476, "formation_energy_eV_per_atom": -0.776, "structure_is_by_analogy": true}, {"formula": "LaNi2Sn2", "space_group": "P2_1/m", "share_of_atoms": 0.368, "formation_energy_eV_per_atom": -0.578, "structure_is_from": "OQMD"}, {"formula": "LaNi5", "space_group": "P6/mmm", "share_of_atoms": 0.156, "formation_energy_eV_per_atom": -0.235}], "energy_above_that_mixture_meV_per_atom": 34}, "structure": {"cell": {"a": 4.398, "b": 4.488, "c": 25.37}, "sites": [["La", "2a", 0, 0, 0], ["La", "4j", 0.5, 0, 0.3455], ["Ni", "4i", 0, 0, 0.2497], ["Ni", "4j", 0.5, 0, 0.1001], ["Sn", "4i", 0, 0, 0.4435], ["Sn", "4j", 0.5, 0, 0.2]], "relaxed_in": "r²SCAN", "before_relaxation": {"source": "a calculated one from the Alexandria database", "space_group": "Immm", "cell": {"a": 4.358, "b": 4.544, "c": 25.557}, "sites": [["La", "2a", 0, 0, 0], ["La", "4j", 0.5, 0, 0.3454], ["Ni", "4i", 0, 0, 0.2513], ["Ni", "4j", 0.5, 0, 0.0992], ["Sn", "4i", 0, 0, 0.4438], ["Sn", "4j", 0.5, 0, 0.1993]]}}, "notes_on_the_results": {"notes": ["The relaxed crystal is itself among the listed phases, one built by analogy.", "No lower state came from starting with parallel or opposed spins."]}, "run_times": {"relaxation_and_ground_state": ["The learned potential PET-OMat, first guess at the structure, which DFT may not use (11 atoms): 11 s on 4 vCPUs (AMD EPYC).", "r²SCAN single point, 8 runs (11 atoms): from 16 s (128 k-points, light settings) to 42 s (128 k-points, spin-polarised, light settings) on 4 vCPUs (AMD EPYC), summing to 3.4 min.", "r²SCAN single point, 5 runs: from 16 s (11 atoms, 432 k-points) to 59 s (22 atoms, 120 k-points, spin-polarised, light settings) on 16 vCPUs (AMD EPYC), summing to 3.1 min.", "r²SCAN relaxation (11 atoms, 144 k-points, 5 steps): 13 s on 16 vCPUs (AMD EPYC).", "r²SCAN single point with band energies (11 atoms, 200 k-points, bands at 171 k-points): 22 s on 16 vCPUs (AMD EPYC).", "r²SCAN single point with density of states (11 atoms, 147 k-points, 1,176-point k-mesh for the density of states): 14 s on 16 vCPUs (AMD EPYC).", "r²SCAN+SOC single point with density of states (11 atoms, 147 k-points, 1,176-point k-mesh for the density of states): 59 s on 16 vCPUs (AMD EPYC).", "Together these used 94 vCPU-minutes."]}}